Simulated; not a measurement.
{"formula": "In5Sn", "space_group": "C2/m", "property": "electric field gradients and quadrupole couplings", "method": {"name": "r²SCAN", "program": "dft", "known_error": "In our tests on 74 crystals, 83 quadrupole couplings of various elements lay typically 10% from the measured ones, and within 25% four times in five, though small ones can be far off."}, "notes": ["The gradients are for atoms at rest. Vzz is the tensor's principal value of largest size. A coupling is the size of eQVzz/h, for the isotope's tabulated quadrupole moment Q (Stone, IAEA, INDC(NDS)-0833, 2021). A site's number counts its element's sites in the structure's order.", "Spin–orbit coupling is left out, which can move the gradients at and beside In and Sn. In our tests it moved some heavy elements' by next to nothing, and Bi's in Bi₂Se₃ by over half.", "The remaining notes are on the crystal's structure and ground state.", "r²SCAN puts grey tin, the reference for Sn, about 0.1 eV per atom too far below white tin, the metal (against the real difference in Mehl et al., arXiv:2010.07168). So a metal's formation energy can be about 0.1 eV too high for each Sn atom, as our fit to measured intermetallics also finds, with a wide scatter. That changes its energy above the hull only where elemental Sn is a competing phase."], "caution": "Some of these results are doubtful; see the notes after them.", "structure": {"cell": {"a": 9.496, "b": 5.611, "c": 6.13, "beta": 97.95}, "sites": [["In", "2a", 0, 0, 0], ["In", "4i", 0.333, 0, 1.0014], ["In", "4i", 0.3344, 0, 0.5021], ["Sn", "2c", 0, 0, 0.5]], "relaxed_in": "r²SCAN", "starting_structure": "a calculated one from the Alexandria database"}, "values": {"sites": {"In1": {"Vzz_1e21_V_per_m2": -7.02, "asymmetry": 0.18, "Vzz_axis": "at 28° to its shortest bond (to Sn)", "isotope": "115In", "quadrupole_coupling_size_MHz": 131, "highest_NQR_line_MHz": 21.8}, "In2": {"Vzz_1e21_V_per_m2": -6.76, "asymmetry": 0.52, "Vzz_axis": "at 32° to its shortest bond (to In)", "isotope": "115In", "quadrupole_coupling_size_MHz": 126, "highest_NQR_line_MHz": 20.6}, "In3": {"Vzz_1e21_V_per_m2": -6.7, "asymmetry": 0.27, "Vzz_axis": "at 29° to its shortest bond (to In)", "isotope": "115In", "quadrupole_coupling_size_MHz": 125, "highest_NQR_line_MHz": 20.7}, "Sn": {"Vzz_1e21_V_per_m2": -7.89, "asymmetry": 0.43}}}, "ground_state": {"method": "r²SCAN", "program": "dft", "energy_above_hull_meV_per_atom": 23, "magnetic_order": "none"}, "notes_on_the_results": {"notes": ["By Löwdin's projections, In1's p orbital along the axis of Vzz holds 0.65 electrons, and the two across it 0.56 each on average; In2's p orbital along the axis of Vzz holds 0.66 electrons, and the two across it 0.57 each on average; In3's p orbital along the axis of Vzz holds 0.65 electrons, and the two across it 0.55 each on average. These counts move charge from anions to cations, so they compare only between sites with like neighbours, and to about 0.03 electron. In our tests an imbalance of under 0.2 electron followed the gradient poorly.", "At Sn, a coarser mesh of k-points may change the gradient by up to a quarter, or by 0.04 × 10²¹ V/m² where it is small.", "The remaining notes are on the crystal's structure and ground state.", "The crystal's relaxation moved far from the starting structure."]}, "run_times": {"this_property": ["r²SCAN single point with electric field gradients, 2 runs (6 atoms): 11 s (1,296 k-points) and 22 s (2,475 k-points) on 16 vCPUs (Intel Xeon).", "r²SCAN single point (6 atoms, 567 k-points): 44 s on 4 vCPUs (Intel Xeon).", "Together these used 12 vCPU-minutes."]}}